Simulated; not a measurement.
{"formula": "Na3NbF8", "space_group": "C2/c", "property": "relaxed structure and formation energy", "method": {"name": "r²SCAN", "program": "dft", "known_error": "On oxides and halides in our tests, it missed measured formation enthalpies by 0.07 eV per atom and volumes by 1% on average. Its competing phases and elements may have used any of our builds. Put on one zero, their energies agreed within 0.13 meV per atom in nine of ten, but about one magnetic run in fifty ended in another state."}, "notes": ["A learned potential took the relaxation's first steps, and DFT finished it. No distortion of lower symmetry was looked for, except any that an order of spins or orbitals brings, so the crystal may be unstable against one.", "The hull is built from a list of measured and predicted phases of these elements, in the same method. Most of those were relaxed by a learned potential and then loosely by DFT, which in a few left the potential's cell as it was.", "In our tests the cohesive energies of 22 transition metals missed by 0.4 eV per atom on average, and a compound carries its elements' errors in proportion.", "A label such as Na1 counts that element's sites, in the structure's order.", "The formation energy is relative to bcc Na, bcc Nb and F₂ molecules.", "Our list of phases has no other structure of this formula, so none was compared.", "The gap of a halide in r²SCAN is typically 25 to 35% too narrow, by our tests."], "structure": {"cell": {"a": 11.506, "b": 5.34, "c": 11.068, "beta": 120.8}, "sites": [["Na", "4c", 0.25, 0.25, 0], ["Na", "8f", 0.1354, 0.2425, 0.6008], ["Nb", "4e", 0, 0.3165, 0.25], ["F", "8f", 0.0573, 0.4605, 0.9173], ["F", "8f", 0.0619, 0.1287, 0.1384], ["F", "8f", 0.1564, 0.1105, 0.3912], ["F", "8f", 0.1683, 0.4871, 0.7861]], "relaxed_in": "r²SCAN", "before_relaxation": {"source": "a guess, made by putting other elements into another crystal's structure, and relaxing or resizing it with learned potentials", "space_group": "C2/c", "cell": {"a": 11.489, "b": 5.337, "c": 11.097, "beta": 120.94}, "sites": [["Na", "4c", 0.25, 0.25, 0], ["Na", "8f", 0.135, 0.2445, 0.6014], ["Nb", "4e", 0, 0.315, 0.25], ["F", "8f", 0.0585, 0.4639, 0.9184], ["F", "8f", 0.0612, 0.127, 0.1381], ["F", "8f", 0.1576, 0.1099, 0.3907], ["F", "8f", 0.1681, 0.4881, 0.7855]]}}, "values": {"formation_energy_eV_per_atom": -3.264, "energy_above_hull_meV_per_atom": 0, "cohesive_energy_eV_per_atom": 4.66, "band_gap_eV": 4.71, "gap_is_direct": false, "least_direct_gap_eV": 4.75, "density_g_per_cm3": 3.57, "volume_Å3_per_atom": 12.17, "magnetic_order": "none", "dimensions_of_bonding": 3, "is_polar": false, "nearest_neighbours_Å": {"Nb–F": 1.99, "Na–F": 2.22}, "neighbours": {"Na1": "6 F (2 at 2.22, 2 at 2.23 and 2 at 2.41 Å)", "Na2": "8 F at 2.28 to 2.55 Å", "Nb": "8 F at 1.99 to 2.05 Å [NbF₈ square antiprism]", "F1, F3 and F4": "1 Nb at 2.00 to 2.05 Å and 3 Na at 2.22 to 2.55 Å", "F2": "1 Nb at 1.99 Å and 2 Na at 2.28 and 2.52 Å"}, "shortest_distances_of_other_pairs_Å": {"Na–Na": 3.38, "Na–Nb": 3.39}, "lowest_mixture_of_other_formulas": [{"formula": "Na2NbF7", "space_group": "C2/c", "share_of_atoms": 0.833, "formation_energy_eV_per_atom": -3.3, "structure_is_from": "Alexandria"}, {"formula": "NaF", "space_group": "Fm-3m", "share_of_atoms": 0.167, "formation_energy_eV_per_atom": -2.951, "structure_is_from": "the Materials Project"}], "energy_above_that_mixture_meV_per_atom": -23}, "notes_on_the_results": {"notes": ["Through its 6 F, Na1 shares edges with 4 Na and 2 Nb, and corners with 4 Na (Na–F–Na 112 to 118°) and 2 Nb. Through its 8 F, Na2 shares a face with 1 Nb, edges with 5 Na and 2 Nb, and corners with 4 Na and 1 Nb. Through its 8 F, Nb shares faces with 2 Na, edges with 6 Na, and corners with 4 Na.", "The relaxed crystal is itself among the listed phases, one built by analogy with a form of Na₃TaF₈.", "No moments survive from a start with parallel spins.", "The band gap is indirect, from Γ to the zone-boundary point k = (1, 0, 0). The least direct gap lies at the zone-boundary point k = (1, 0, 0). Here k is in the reciprocal axes of the conventional cell."]}, "run_times": {"relaxation_and_ground_state": ["The learned potential PET-MAD, first guess at the structure, which DFT may not use (24 atoms): 18 s on 4 vCPUs (AMD EPYC).", "r²SCAN single point, 2 runs (24 atoms): 8 s (50 k-points, spin-polarised) and 16 s (144 k-points) on 16 vCPUs (Intel Xeon).", "r²SCAN relaxation (24 atoms, 50 k-points, 5 steps): 10 s on 16 vCPUs (Intel Xeon).", "r²SCAN single point with band energies, 2 runs (24 atoms, 50 k-points): 10 s (bands at 21 k-points) and 13 s (bands at 86 k-points) on 16 vCPUs (Intel Xeon).", "Together these used 16 vCPU-minutes."]}}